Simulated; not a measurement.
{"formula": "CoMnGaO4", "space_group": "P4_122", "property": "band gap", "method": {"name": "HSE06, without phonons or spin–orbit coupling", "program": "dft", "known_error": "In our tests on 44 magnetic insulators of 3d metals, HSE06 missed the measured gap, mostly an edge of absorption, by 0.7 eV on average, and was usually too wide."}, "notes": ["Whether the gap is direct is judged in the zone of the magnetic cell, which is twice as large as the crystal's primitive cell and folds its bands.", "If this gap lies between the filled and the empty d levels of Co, HSE06 may overstate it, since in pyrite it sets such levels over 1 eV farther apart than GW does (Zhang and Jiang, 2021, Front. Chem. 9, 747972).", "Excitations within a partly filled d shell can absorb light far below this gap.", "The remaining notes are on the crystal's structure and ground state.", "r²SCAN+U can choose the wrong magnetic order, or give one to a crystal that really has none."], "structure": {"cell": {"a": 5.883, "c": 8.322}, "sites": [["Co", "4a", 0, 0.246, 0], ["Mn", "4c", 0.2478, 0.2478, 0.375], ["Ga", "4b", 0.5, 0.2457, 0], ["O", "8d", 0.0275, 0.2441, 0.7683], ["O", "8d", 0.2443, 0.4674, 0.9887]], "relaxed_in": "r²SCAN+U (U = 2.3 eV on Co and 1.7 eV on Mn)", "starting_structure": "a calculated one from the Open Quantum Materials Database"}, "values": {"band_gap_eV": 3.28, "gap_type": "indirect", "least_direct_gap_eV": 3.37, "sizes_of_the_largest_moments_within_atomic_spheres_μB": {"Mn": 4.01}}, "ground_state": {"method": "r²SCAN+U", "program": "dft", "energy_above_hull_meV_per_atom": 65, "band_gap_eV": 2.2, "magnetic_order": "antiferromagnetic"}, "run_times": {"this_property": ["HSE06 single point with band energies (56 atoms, 12 k-points, bands at 7 k-points, spin-polarised): 5.9 min on 32 vCPUs (Intel Xeon)."]}}